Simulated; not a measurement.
{"formula": "K3TmF6", "space_group": "P2_1/c", "property": "orbital make-up of the electronic states", "method": {"name": "r²SCAN, with Löwdin's projections of the states", "program": "our DFT code", "known_error": "In our tests on 61 crystals, our DFT code and VASP agreed within 0.05 eV on a centre and 1 point on a share nine times in ten, but another choice of orbitals often changes a share by 10 to 60% of itself, and typically moves a centre by 0.1 eV, or by 0.3 for an early metal's d and 0.7 for a metal's p."}, "notes": ["Our DFT code projects the states on free atoms' orbitals, made orthogonal by Löwdin's method, and our own script averages over energy, so counts and shares are approximate.", "A shell's centre is the mean energy of the middle 80% of its filled states, over all its element's atoms, and its marks are the means around their 10% and 90% points. Its count includes its share of the bonds, so a formally empty shell has one too.", "What a shell has below the lowest energy that is counted, as in the 2s bands of N, O and F, is left out, so its count can be short.", "Energies are from the valence-band top, and states are counted down to −12 eV, or −17 for K 3p. A shell may have gaps between its marks, so its centre is a mean and needn't be a level. Weight in a distant band can pull a mark far out, and the centre too.", "The shares of the highest filled and the lowest empty state are means over any states that are degenerate with them. Those within 0.3 eV can differ, since a flatter band nearby can outweigh that state.", "The d shell of Tm is wide enough to take in part of the neighbours' states, so its weight in the filled states can be too high.", "The remaining notes are on the crystal's structure and ground state.", "Tm is calculated as trivalent, with its 4f electrons held in the core, so their moment and levels are left out. Its PAW file is pslibrary's, regenerated with an added f projector that was set by agreement with VASP.", "Tm's empty 4f level may really lie below the conduction band, and narrow the gap.", "The gap in r²SCAN is usually too narrow, unless a real 4f level lies inside it."], "caution": "Some of these results are doubtful; see the notes after them.", "values": {"filled_shells": {"K 3p": {"electrons_per_atom": 6.0, "centre_eV": -9.21, "lower_mark_eV": -9.4, "upper_mark_eV": -8.9}, "Tm 5d": {"electrons_per_atom": 1.1, "centre_eV": -1.26, "lower_mark_eV": -1.6, "upper_mark_eV": -1.0}, "F 2p": {"electrons_per_atom": 5.7, "centre_eV": -0.63, "lower_mark_eV": -1.4, "upper_mark_eV": -0.1}}, "shares_within_0.3_eV_of_the_valence_band_top_percent": {"F 2p": 98, "the rest": 2}, "shares_within_0.3_eV_of_the_conduction_band_bottom_percent": {"F 2p": 1, "the rest": 99}, "shares_of_the_highest_filled_state_percent": {"F 2p": 99, "the rest": 1}, "shares_of_the_lowest_empty_state_percent": {"the rest": 100}}, "structure": {"cell": {"a": 6.247, "b": 6.523, "c": 10.766, "beta": 124.36}, "sites": [["K", "2a", 0, 0, 0], ["K", "4e", 0.2246, 0.0552, 0.7441], ["Tm", "2d", 0.5, 0, 0.5], ["F", "4e", 0.1756, 0.1777, 0.4506], ["F", "4e", 0.2561, 0.7351, 0.4258], ["F", "4e", 0.3945, 0.0594, 0.2776]], "relaxed_in": "r²SCAN", "starting_structure": "a calculated one from the Materials Project"}, "ground_state": {"method": "r²SCAN", "program": "our DFT code", "energy_above_hull_meV_per_atom": 15, "magnetic_order_without_4f_moments": "none"}, "notes_on_the_results": {"notes": ["The highest energy at which K 3p holds most of the states is −8.87 eV, and the next band begins 7.25 eV above that.", "The rest of the states lies in shells that aren't named, such as most elements' outer s, or in no orbital, as between the atoms. At the conduction-band bottom it is so large that the named shells are a poor description. Most metals' empty p shells aren't projected on, so their neighbours' counts and shares take in part of that weight."]}, "run_times": {"this_property": ["Our DFT code, r²SCAN single point with density of states (20 atoms, 48 k-points, 567-point k-mesh for the density of states): 56 s on 16 vCPUs (Intel Xeon)."]}}